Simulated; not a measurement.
{"material": "amorphous Si₇₈H₁₂O₁₀ at 2.380 g/cm³", "nominal_atomic_percent": {"H": 12.0, "O": 10.0, "Si": 78.0}, "how_its_cells_were_made": "Learned potentials (NEPs) cooled 6 melts of about 110 atoms (starting temperature 2400 to 2700 K) at 5.4 to 340 K/ps, at the stated density. Of several coolings of each, the amorphous one of lowest energy was annealed by the learned potential PET-MAD. The amorphous ones were 5 from NEP89 and 1 from the NEP fitted to PBEsol. VASP, in r²SCAN+rVV10 without spin, then relaxed each glass's atoms at 0 K. Springs hindered gas molecules from forming while it was hot, and O from bonding to C or H. The density is an input. So fast a quench leaves far more dangling bonds than a real film has, and the composition may really crystallise or unmix.", "cell": "Number 2 of 6. One cell's values scatter about the glass's.", "atoms_in_the_cell": {"H": 12, "O": 11, "Si": 84}, "structure": {"method": "A learned potential's quench, last relaxed in r²SCAN+rVV10 by our DFT code.", "cubic_cell_side_angstrom": 12.113, "positions_angstrom": {"H": [[4.62, 9.64, 1.44], [10.07, 10.6, 3.11], [11.82, 11.62, 1.76], [7.8, 3.15, 2.45], [4.65, 2.43, 5.09], [9.83, 2.14, 2.89], [1.85, 11.95, 3.11], [5.29, 7.75, 4.44], [11.71, 5.5, 0.9], [8.86, 11.08, 5.05], [11.68, 0.83, 3.74], [9.49, 7.92, 6.1]], "O": [[1.57, 3.18, 5.21], [7.73, 0.7, 2.7], [6.86, 1.4, 5.12], [11.45, 3.62, 3.78], [2.19, 0.82, 0.56], [1.05, 3.17, 0.36], [5.16, 1.35, 3.04], [1.8, 4.61, 3.16], [3.51, 2.87, 1.53], [1.26, 2.13, 2.72], [3.86, 6.24, 3.2]], "Si": [[7.5, 8.73, 1.72], [1.99, 11.63, 8.33], [2.02, 2.26, 1.28], [8.03, 5.27, 7.7], [0.01, 3.41, 11.21], [5.08, 2.5, 1.86], [11.73, 5.68, 6.22], [4.13, 1.17, 6.15], [8.05, 1.78, 6.2], [4.53, 6.71, 7.54], [5.88, 10.39, 1.79], [0.34, 6.62, 0.26], [0.7, 0.6, 6.74], [9.02, 9.57, 8.81], [11.33, 1.43, 10.04], [3.2, 0.06, 11.6], [3.94, 5.08, 10.76], [7.39, 1.78, 8.46], [8.78, 8.03, 11.99], [1.15, 4.65, 9.53], [6.62, 4.07, 2.44], [0.16, 9.3, 6.97], [2.17, 10.63, 3.71], [12.0, 7.79, 3.67], [3.07, 8.0, 10.75], [11.24, 2.03, 7.8], [5.45, 11.9, 0.02], [2.37, 9.99, 11.78], [2.5, 9.21, 1.88], [0.05, 11.41, 9.61], [6.56, 7.04, 4.77], [2.73, 3.24, 8.62], [3.89, 11.06, 5.25], [5.51, 10.49, 8.32], [4.92, 6.99, 9.8], [9.97, 0.53, 6.49], [6.63, 4.77, 4.58], [8.58, 2.25, 12.08], [11.49, 4.33, 8.06], [0.05, 9.82, 11.28], [6.93, 5.38, 0.61], [10.01, 6.56, 3.18], [8.52, 4.03, 5.74], [5.81, 7.34, 1.0], [6.55, 8.11, 11.06], [2.12, 2.29, 6.5], [9.87, 4.23, 11.57], [4.58, 4.05, 5.36], [11.94, 7.73, 10.35], [8.34, 8.09, 3.77], [6.51, 3.89, 8.74], [10.68, 7.6, 6.94], [6.76, 7.14, 7.05], [3.37, 1.1, 9.44], [10.46, 4.72, 4.57], [2.59, 6.23, 0.13], [2.9, 5.35, 4.16], [8.98, 1.06, 10.13], [5.33, 0.7, 8.18], [3.69, 7.18, 1.86], [9.14, 1.18, 1.99], [5.89, 10.6, 4.12], [0.32, 8.52, 1.57], [3.42, 10.03, 7.36], [10.01, 7.48, 9.18], [10.37, 11.32, 1.84], [11.54, 12.04, 4.91], [1.63, 6.99, 9.17], [10.72, 10.81, 7.88], [9.68, 5.18, 9.34], [6.48, 0.64, 3.72], [5.94, 3.98, 11.01], [9.97, 10.03, 12.08], [0.93, 3.35, 3.73], [6.27, 1.94, 12.05], [7.9, 9.93, 5.12], [1.45, 6.78, 5.29], [0.18, 9.86, 4.75], [9.23, 5.99, 0.89], [6.2, 10.36, 10.56], [2.39, 7.9, 7.14], [8.45, 10.96, 10.55], [4.52, 4.36, 7.64], [7.3, 9.38, 7.31]]}}, "density": {"method": "It's an input.", "g_per_cm3": 2.38}, "pressure": {"method": "The static pressure at that density, in r²SCAN+rVV10 by our DFT code.", "known_error": "It was within 1.5 GPa of VASP's in 19 films. It depends on the quench, and isn't a prediction of a deposited film's stress.", "gpa": 3.4}, "thermal_conductivity": {"method": "Calculated by the harmonic theory of Allen and Feldman, in r²SCAN+rVV10 without spin, by our plane-wave PAW DFT code. That relaxed the cell's atoms again at its volume, to 0.003 eV/Å, and found its force constants by perturbation theory, at 500 eV and the k-point (¼, ¼, ¼). They were interpolated to 4×4×4 wavevectors. The long-ranged forces of the Born charges are left out in this cell, where the filled and empty levels at that k-point, which may be a defect's, lie within 0.5 eV, and the levels there are smeared by 0.05 eV. A mode's diffusivity sums its couplings to the others by the heat flux, and we gave that sum's delta function a Gaussian's standard deviation of 1.2 meV, which is four spacings of the lower half of the modes. The modes have Bose–Einstein statistics, and the structure is frozen at every temperature. Anharmonicity, the long free paths of sound waves, any electrons' heat and a film's interfaces are left out.", "known_error": "It failed its check, and can read far too low. For 17 films of silicon nitride, silicon and carbon at room temperature, it gave a median 0.7 of the measured value, and 0.4 to 1.0 for eight in ten. It told them apart no better than one constant does. Hydrogenated silicon came out at a third of the measured value, and a bulk diamond-like carbon at under a tenth. Three carbon films read 0.8 to 1.5 at room temperature, and 0.4 to 0.9 at 100 K.", "at_300_k_w_per_m_k": 0.641, "along_x_y_and_z_at_300_k_w_per_m_k": [0.615, 0.669, 0.638], "by_temperature_w_per_m_k": {"100 K": 0.39, "150 K": 0.506, "200 K": 0.574, "250 K": 0.615, "300 K": 0.641, "400 K": 0.67, "500 K": 0.685, "600 K": 0.693}}, "run_times": ["r²SCAN+rVV10 relaxation, perturbation theory and Allen–Feldman sums in our DFT code (107 atoms): 846 s on 16 vCPUs (AMD EPYC)."]}